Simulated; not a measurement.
{"material": "amorphous SiO₂/largely crystalline HfO₂ with an oxide layer of Li, at 3.6×10¹⁴ cations/cm²", "family": "thinner and thicker dipole layers between amorphous silica and largely crystalline hafnia", "design": {"dopant": "Li", "codopant": null, "share": 50, "cations": 4}, "added_cations_1e14_per_cm2": {"Li": 3.63}, "method": "Learned potentials made this structure. NEP89 quenched the two films, and PET-MAD relaxed them, and then, with every mass set to 25 u, melted the middle of the stack at 5000 K, held it at 3200 K for 4.5 ps, cooled it to 1400 K in 9 ps and then to 100 K, and relaxed it. r²SCAN at 500 eV (PAW, Γ point, dipole correction) then relaxed it for up to 12 steps, towards 0.12 eV/Å. Atoms tagged 0 stayed where the potentials put them, and those tagged 2 moved as one body. The undoped stacks' and crystalline oxides' values were calculated beforehand in the DFT code, with the same PAW files. A threshold shift is the vacuum step of a blank, which is the same stack with a layer of HfO₂, less this stack's. The blank's layer has as many cations as this one. What HSE06 adds to the blank is taken from a blank with eight. No cell was tested for whether bonds still join the silica to the hafnia.", "check_against_measurements": "At this dose the method failed its check. With La, Al and Y, mean shifts from the blank were 0.165 V off, where predicting no shift gives 0.166, though the three came out in the measured order. From the stack with no layer, which wasn't the check's zero, they were 0.05 V off. The measured values were interpolated or scaled from other doses, and the other elements and quantities are unchecked at this one. No measured shift was compared for Li.", "limits": "There is no silicon channel, gate metal or fixed charge, and the layer was put at the interface by hand. The potentials have no explicit long-range electrostatics. PET-MAD's energies favour large dipoles more than r²SCAN's do, so it probably exaggerates differences between layers. The slab's free faces can set its gap. The melt's height is fixed by an assumed volume for each oxide, which the added thickness mostly repeats.", "note": "This is one small glass. Its step scatters from glass to glass by 0.6 to 1.2 V, depending on the layer, so only the mean of many is a prediction. A state's shares are as the DFT code divides it among the atoms, and another division would give other shares.", "zero_of_the_shifts": "The blank only adds HfO₂ to HfO₂, which should shift nothing, yet its vacuum step lies 0.21 ± 0.05 V from that of the stack with no layer, for an unknown cause. So the zero of these shifts is unsure by about that much, and those from the blank were mostly more negative than the measured ones.", "threshold_shift_of_all_cells_V": {"mean": -0.721, "standard_error": 0.085, "cells": 127, "mean_from_the_stack_with_no_layer": -0.509}, "r2SCAN": {"vacuum_step_hafnia_less_silica_eV": -1.088, "slab_gap_eV": 3.907, "highest_filled_state_shares": {"O": 0.92, "Si": 0.04, "Hf": 0.0, "Li": 0.04}, "lowest_empty_state_shares": {"O": 0.39, "Si": 0.0, "Hf": 0.61, "Li": 0.0}, "threshold_shift_V": 0.088, "largest_force_left_eV_per_angstrom": 0.106, "dopants": {"Li": {"effective_coordination_number": 3.19, "oxygen_bond_angstrom": 1.951, "share_of_its_oxygens_on_Si": 0.69, "share_of_its_oxygens_on_Hf": 0.46}}, "Si_O_Si_bridges": 43, "oxygens_on_one_Si": 10, "O_O_bonds": 0}, "structure_from_the_learned_potentials": {"cell_angstrom": [10.5, 10.5, 27.0], "elements": "O O Si O O O O Si Si O O Si O O O Si O O Si Si Si O O Si O O O Si O O Si Si O O O O O Si Si O O O Si Si O O Si O O Si O O O O O O O O O Si O Si Si O O O O Si Si O O Si O Hf O Hf O Hf Hf O O Hf Hf O O O O Hf O O O O O O O Hf O Hf O Hf O Hf O O Hf O O Hf O O O Hf O Hf O O O O O Hf O O O Hf O O O O Hf Hf O Hf Hf Hf O O O Hf O O O O O Hf Li Li Li Li O O", "tags": "011101000101001110010010000011001100010010101110111010100001101011110111112211121121222211222112111112122111222222221111121112121221121222211222111111", "positions_angstrom": [[2.293, 9.936, 7.236], [7.536, 8.07, 9.717], [2.706, 7.711, 12.934], [2.667, 5.232, 10.881], [10.026, 10.475, 7.441], [6.136, 5.468, 14.007], [7.614, 9.796, 6.133], [3.198, 8.731, 6.642], [0.568, 2.601, 8.709], [2.619, 0.788, 11.149], [9.346, 1.275, 5.344], [0.113, 0.85, 13.131], [1.461, 1.271, 8.717], [9.196, 4.045, 5.476], [4.394, 1.954, 12.801], [5.702, 6.902, 13.406], [6.408, 0.152, 13.769], [6.15, 9.936, 8.288], [1.002, 10.329, 8.136], [7.399, 4.495, 14.342], [3.392, 6.002, 7.518], [3.493, 7.612, 7.795], [4.094, 6.926, 13.21], [0.441, 7.893, 5.842], [5.853, 1.203, 6.326], [0.282, 7.858, 7.483], [1.754, 5.787, 7.585], [6.083, 5.442, 6.784], [8.562, 8.57, 12.146], [5.144, 0.511, 10.632], [0.398, 6.431, 8.294], [9.341, 2.633, 6.265], [6.325, 7.243, 11.968], [3.887, 2.905, 10.385], [2.081, 8.043, 5.57], [0.166, 2.857, 7.167], [4.703, 9.292, 6.16], [3.048, 4.108, 9.749], [6.062, 10.117, 6.672], [10.09, 9.16, 5.26], [1.385, 6.809, 12.439], [6.029, 2.026, 8.787], [1.172, 5.773, 11.192], [9.2, 10.286, 6.036], [2.843, 8.732, 11.664], [1.527, 3.725, 9.306], [1.822, 9.893, 11.106], [9.614, 5.577, 7.698], [1.144, 9.544, 9.642], [4.039, 1.551, 11.288], [9.697, 2.417, 9.483], [6.267, 6.156, 8.227], [0.543, 6.546, 9.876], [4.55, 5.86, 6.317], [0.72, 10.011, 12.328], [10.116, 6.56, 5.33], [7.469, 5.895, 6.01], [5.995, 3.833, 6.788], [8.076, 2.392, 7.245], [6.319, 0.622, 9.532], [0.745, 9.678, 16.189], [9.087, 5.544, 6.121], [8.816, 2.019, 10.76], [3.85, 4.76, 8.488], [8.445, 6.072, 10.998], [0.058, 4.682, 11.62], [2.244, 8.288, 14.358], [8.933, 4.745, 11.787], [6.465, 2.39, 7.27], [8.618, 4.884, 13.35], [8.152, 3.442, 11.202], [7.727, 7.575, 11.18], [6.091, 4.19, 18.1], [7.749, 0.546, 17.569], [4.334, 0.324, 19.73], [7.826, 1.586, 21.309], [8.05, 4.648, 15.818], [1.01, 5.266, 17.504], [2.328, 2.542, 15.474], [6.072, 2.737, 21.738], [3.802, 0.997, 15.466], [6.223, 8.237, 16.509], [9.572, 4.172, 20.207], [9.483, 9.673, 18.13], [4.334, 5.574, 19.725], [9.579, 0.296, 21.683], [0.823, 0.33, 19.726], [4.328, 6.834, 21.306], [7.75, 0.846, 10.321], [9.452, 1.607, 17.233], [9.582, 7.987, 21.736], [7.83, 8.302, 19.923], [4.331, 8.301, 19.918], [6.098, 9.618, 18.087], [9.317, 8.04, 14.568], [4.327, 1.586, 21.309], [6.056, 1.315, 16.754], [4.311, 4.927, 17.266], [6.908, 2.991, 14.22], [5.486, 1.66, 14.46], [4.327, 9.013, 16.331], [0.824, 1.587, 21.308], [0.564, 7.139, 16.908], [0.823, 3.054, 19.916], [0.826, 6.837, 21.303], [2.541, 9.61, 18.043], [3.968, 3.719, 15.716], [7.99, 9.472, 13.856], [6.083, 0.296, 21.681], [4.326, 3.048, 19.914], [2.576, 5.544, 21.668], [9.579, 9.424, 20.21], [7.822, 5.58, 19.726], [2.575, 4.167, 20.204], [7.824, 3.053, 19.918], [0.818, 5.577, 19.723], [2.253, 1.617, 17.27], [2.615, 4.237, 18.164], [8.046, 7.336, 17.23], [9.598, 8.397, 16.424], [5.749, 6.373, 16.911], [2.576, 7.984, 21.734], [0.943, 3.931, 16.029], [4.238, 0.304, 17.34], [9.575, 4.613, 18.025], [6.077, 5.544, 21.682], [7.809, 9.668, 16.06], [6.076, 7.986, 21.74], [2.361, 8.271, 16.344], [6.082, 9.42, 20.212], [7.834, 0.329, 19.728], [0.626, 0.51, 17.662], [7.652, 5.411, 17.6], [6.075, 4.171, 20.209], [6.33, 7.999, 14.467], [9.574, 2.738, 21.736], [2.576, 0.295, 21.676], [7.828, 6.834, 21.31], [2.575, 2.736, 21.734], [2.926, 6.399, 16.846], [9.422, 0.308, 14.058], [0.829, 8.304, 19.912], [9.573, 5.546, 21.678], [2.58, 9.42, 20.209], [5.975, 7.87, 8.818], [9.573, 3.368, 16.379], [10.368, 8.153, 12.987], [7.878, 6.301, 8.998], [1.189, 1.711, 13.993], [9.856, 1.643, 11.925]]}, "structure_after_r2SCAN": {"cell_angstrom": [10.5, 10.5, 27.0], "elements": "O O Si O O O O Si Si O O Si O O O Si O O Si Si Si O O Si O O O Si O O Si Si O O O O O Si Si O O O Si Si O O Si O O Si O O O O O O O O O Si O Si Si O O O O Si Si O O Si O Hf O Hf O Hf Hf O O Hf Hf O O O O Hf O O O O O O O Hf O Hf O Hf O Hf O O Hf O O Hf O O O Hf O Hf O O O O O Hf O O O Hf O O O O Hf Hf O Hf Hf Hf O O O Hf O O O O O Hf Li Li Li Li O O", "tags": "011101000101001110010010000011001100010010101110111010100001101011110111112211121121222211222112111112122111222222221111121112121221121222211222111111", "positions_angstrom": [[2.293, 9.936, 7.236], [7.44, 8.008, 9.697], [2.446, 7.563, 12.918], [2.564, 5.182, 10.893], [10.026, 10.475, 7.441], [5.88, 5.208, 13.75], [7.614, 9.796, 6.133], [3.198, 8.731, 6.642], [0.568, 2.601, 8.709], [2.486, 0.667, 11.132], [9.346, 1.275, 5.344], [-0.186, 0.669, 13.094], [1.461, 1.271, 8.717], [9.196, 4.045, 5.476], [4.156, 1.846, 12.777], [5.427, 6.68, 13.264], [5.992, -0.079, 13.821], [6.15, 9.936, 8.288], [1.002, 10.329, 8.136], [7.102, 4.233, 14.212], [3.392, 6.002, 7.518], [3.493, 7.612, 7.795], [3.815, 6.737, 13.142], [0.441, 7.893, 5.842], [5.853, 1.203, 6.326], [0.282, 7.858, 7.483], [1.754, 5.787, 7.585], [6.083, 5.442, 6.784], [8.254, 8.492, 12.148], [5.039, 0.487, 10.584], [0.398, 6.431, 8.294], [9.341, 2.633, 6.265], [6.052, 7.098, 11.841], [3.764, 2.836, 10.353], [2.081, 8.043, 5.57], [0.166, 2.857, 7.167], [4.703, 9.292, 6.16], [3.009, 4.101, 9.738], [6.062, 10.117, 6.672], [10.09, 9.16, 5.26], [1.138, 6.661, 12.43], [6.029, 2.026, 8.787], [1.026, 5.649, 11.165], [9.2, 10.286, 6.036], [2.612, 8.606, 11.673], [1.487, 3.762, 9.265], [1.647, 9.799, 11.098], [9.614, 5.577, 7.698], [1.054, 9.497, 9.596], [3.885, 1.468, 11.248], [9.71, 2.33, 9.489], [6.267, 6.156, 8.227], [0.461, 6.497, 9.874], [4.55, 5.86, 6.317], [0.466, 9.894, 12.241], [10.116, 6.56, 5.33], [7.469, 5.895, 6.01], [5.995, 3.833, 6.788], [8.076, 2.392, 7.245], [6.25, 0.607, 9.521], [0.272, 9.334, 16.146], [9.087, 5.544, 6.121], [8.723, 1.959, 10.695], [3.85, 4.76, 8.488], [8.298, 6.008, 11.041], [-0.105, 4.557, 11.546], [1.926, 8.1, 14.331], [8.767, 4.628, 11.739], [6.465, 2.39, 7.27], [8.404, 4.587, 13.301], [8.005, 3.381, 11.027], [7.505, 7.472, 11.155], [5.607, 3.871, 18.04], [7.29, 0.216, 17.541], [3.827, -0.042, 19.665], [7.319, 1.22, 21.244], [7.635, 4.428, 15.728], [0.506, 4.92, 17.449], [1.935, 2.275, 15.506], [5.565, 2.371, 21.673], [3.41, 0.737, 15.437], [5.766, 7.922, 16.417], [9.065, 3.805, 20.142], [9.008, 9.33, 18.082], [3.827, 5.208, 19.66], [9.072, -0.071, 21.618], [0.316, -0.037, 19.661], [3.821, 6.467, 21.241], [7.685, 0.765, 10.287], [8.985, 1.268, 17.186], [9.075, 7.62, 21.671], [7.323, 7.936, 19.858], [3.824, 7.934, 19.853], [5.625, 9.279, 18.019], [8.908, 7.8, 14.517], [3.82, 1.22, 21.244], [5.62, 1.022, 16.75], [3.832, 4.649, 17.263], [6.614, 2.721, 14.15], [5.118, 1.464, 14.478], [3.869, 8.69, 16.274], [0.317, 1.22, 21.243], [0.087, 6.77, 16.795], [0.316, 2.687, 19.852], [0.318, 6.471, 21.238], [2.066, 9.251, 17.988], [3.571, 3.453, 15.687], [7.628, 9.302, 13.854], [5.576, -0.071, 21.616], [3.819, 2.682, 19.849], [2.069, 5.178, 21.603], [9.072, 9.057, 20.145], [7.315, 5.213, 19.661], [2.068, 3.801, 20.139], [7.317, 2.686, 19.854], [0.311, 5.211, 19.658], [1.801, 1.254, 17.246], [2.119, 3.883, 18.095], [7.557, 7.015, 17.184], [9.131, 8.046, 16.393], [5.27, 6.062, 16.818], [2.069, 7.618, 21.669], [0.457, 3.591, 15.991], [3.782, -0.033, 17.28], [9.069, 4.256, 17.97], [5.57, 5.178, 21.617], [7.376, 9.371, 16.017], [5.569, 7.619, 21.675], [1.896, 7.95, 16.312], [5.575, 9.053, 20.147], [7.327, -0.038, 19.663], [0.151, 0.17, 17.603], [7.164, 5.088, 17.527], [5.568, 3.804, 20.144], [5.996, 7.729, 14.389], [9.067, 2.372, 21.671], [2.069, -0.072, 21.612], [7.321, 6.468, 21.245], [2.068, 2.369, 21.669], [2.441, 6.091, 16.846], [9.09, 0.109, 13.971], [0.322, 7.937, 19.847], [9.066, 5.179, 21.613], [2.072, 9.053, 20.144], [5.91, 7.854, 8.777], [9.096, 3.033, 16.305], [10.067, 8.015, 13.005], [7.892, 6.308, 8.966], [0.893, 1.459, 13.995], [9.652, 1.603, 11.95]]}, "run_times": ["melt and quench of 2 cells with the learned potential PET-MAD, 64 runs (150 atoms): 2,123 to 4,184 s each on 4 vCPUs (AMD EPYC, Intel Xeon).", "r²SCAN relaxation, 127 runs (150 atoms): 63 to 584 s each on 16 vCPUs (AMD EPYC, Intel Xeon).", "HSE06 single point, 4 runs (150 atoms): 293 to 664 s each on 16 vCPUs (AMD EPYC)."]}